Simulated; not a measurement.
{"material": "amorphous Sb₄₀Se₃₄Te₂₆", "nominal_atomic_percent": {"Sb": 40.0, "Se": 34.0, "Te": 26.0}, "how_its_cells_were_made": "A learned potential (a NEP) cooled 6 melts of about 100 atoms (starting temperature 1200 K) at 0.7 to 2.1 K/ps, under 0.3 GPa, and another, PET-MAD, annealed them. VASP, in r²SCAN+rVV10 without spin, then relaxed each glass's atoms and volume at 0 K. The melts were cooled under a load, which was chosen to bring six trial glasses near their measured densities. So fast a quench leaves more disorder than a real glass has, and the composition may really crystallise or unmix.", "remarks": ["Some of these results are doubtful; see the notes after them."], "cells": 5, "density": {"method": "The volume that VASP's r²SCAN+rVV10 gave after the learned potential's quench.", "known_error": "It was about 4% under the measured density in 32 chalcogenide glasses and films.", "g_per_cm3": 5.49}, "thermal_conductivity": {"method": "Calculated by the harmonic theory of Allen and Feldman, in r²SCAN+rVV10 without spin, by our plane-wave PAW DFT code. That relaxed each cell's atoms again at its volume, to 0.003 eV/Å, and found its force constants by perturbation theory, at 300 eV and Γ. They were interpolated to 4×4×4 wavevectors, with the long-ranged forces of the Born charges. A mode's diffusivity sums its couplings to the others by the heat flux, and we gave that sum's delta function a Gaussian's standard deviation of 0.29 to 0.3 meV, which is four spacings of the lower half of the modes. The modes have Bose–Einstein statistics, and the structure is frozen at every temperature. Anharmonicity, the long free paths of sound waves, any electrons' heat and a film's interfaces are left out.", "known_error": "It usually reads low, and it failed its check on changes. For about 35 chalcogenide glasses and films at room temperature, it gave a median of about 0.75 of the measured value, and 0.6 to 1.15 for eight in ten. Most bulk selenides read about 0.7, as did Ge₂Sb₂Te₅, the best-measured film, while one laboratory's films and two Te-rich glasses mostly read high. It followed the changes among bulk Ge–Ga–Se glasses, but among like tellurides it did worse than assuming none. Other temperatures are unchecked, and many such glasses soften or crystallise below 600 K.", "numerical_tests": "In tests on about ten chalcogenide cells, another k-point moved the value at 300 K by up to 4%, and the recommended 500 eV by about 1% at most. Leaving out the Born charges' forces lowered it by 2 to 6%. VASP's force constants, with our own sum, gave 7% more in one cell. Twice the atoms moved GeSe₂'s by −1 ± 3%.", "cautions": ["Some of these results are doubtful; see the notes after them."], "at_300_k_w_per_m_k": 0.176, "its_standard_error_over_the_cells": 0.003, "by_cell_at_300_k_w_per_m_k": {"1": 0.175, "2": 0.175, "3": 0.185, "4": 0.177, "5": 0.166}, "thermal_diffusivity_at_300_k_mm2_per_s": 0.143, "by_temperature_w_per_m_k": {"100 K": 0.16, "150 K": 0.169, "200 K": 0.173, "250 K": 0.175, "300 K": 0.176, "400 K": 0.177, "500 K": 0.177, "600 K": 0.177}, "notes_on_the_results": {"cautions": ["In cells 1, 2 and 4, some interpolated modes away from Γ are imaginary, and are left out."]}}, "minimum_thermal_conductivity": {"method": "Cahill and Pohl's formula, for comparison, with the speeds of sound from Voigt's averages of VASP's r²SCAN+rVV10 elastic constants. For those a learned potential proposed how the ions follow a strain.", "known_error": "It reads high. For about 35 chalcogenides, the value at 300 K was a median 1.3 times the measured one, and 1.1 to 2.1 for eight in ten. Such cells' Young's moduli average about 14% under the measured ones, so the speeds are probably a little low.", "longitudinal_and_transverse_speeds_km_per_s": [2.19, 1.15], "at_300_k_w_per_m_k": 0.24, "at_high_temperature_w_per_m_k": 0.24}, "thermodynamics": {"method": "Our harmonic sums over the same r²SCAN+rVV10 modes of our DFT code, at constant volume.", "known_error": "They weren't checked against measurements. They leave out anharmonicity, expansion, the glass transition and the configurational entropy.", "heat_capacity_j_per_g_k": {"100 K": 0.186, "150 K": 0.207, "200 K": 0.216, "250 K": 0.221, "300 K": 0.223, "400 K": 0.226, "500 K": 0.227, "600 K": 0.228}, "vibrational_entropy_at_300_k_j_per_k_and_mole_of_atoms": 47.7, "zero_point_energy_mev_per_atom": 19.3}, "vibrations": {"method": "Our sums over the same harmonic r²SCAN+rVV10 modes and Allen–Feldman diffusivities of our DFT code, with the cells pooled. A participation ratio is 1 where all atoms share a mode's energy equally.", "known_error": "They weren't checked against measurements. In four cells of various glasses, VASP's wavenumbers agreed within about 5 cm⁻¹ (root mean square). So small a cell describes the lowest band poorly, and overstates a localised mode's participation ratio.", "columns": ["per cent of the modes", "their mean diffusivity in mm²/s", "per cent of the conductivity at 300 K", "their mean participation ratio at Γ", "per cent of the infrared intensity at Γ, by the Born charges of every cell"], "by_wavenumber_per_cm": {"0 to 20": [3.3, 0.484, 11.5, 0.41, 1.3], "20 to 40": [11.3, 0.282, 22.9, 0.49, 4.3], "40 to 60": [14.7, 0.203, 21.3, 0.5, 7.7], "60 to 80": [14.4, 0.158, 16.1, 0.46, 10.9], "80 to 100": [11.1, 0.116, 9.1, 0.37, 11.6], "100 to 120": [6.7, 0.085, 4.0, 0.23, 11.3], "120 to 140": [6.7, 0.066, 3.1, 0.18, 14.1], "140 to 160": [9.0, 0.074, 4.6, 0.24, 14.1], "160 to 180": [9.1, 0.063, 3.9, 0.23, 11.7], "180 to 200": [6.4, 0.058, 2.5, 0.17, 8.0], "200 to 220": [6.0, 0.024, 1.0, 0.1, 4.4], "220 to 240": [1.2, 0.008, 0.1, 0.07, 0.6]}}, "dielectric_response": {"method": "Perturbation theory in r²SCAN+rVV10 by our DFT code, on one shifted k-point, with the ions' part from the harmonic modes at Γ. One soft mode can dominate that part in a cell, so these are medians over every cell.", "known_error": "These weren't checked against measurements, and defect levels in a quenched cell's gap can inflate them. In 99 chalcogenide cells the electronic constant was a median 6% above that of a method in VASP, and the static one 9%. In every cell, the program warned that the k-points may be too few for this response.", "electronic_dielectric_constant": 14.5, "static_dielectric_constant": 47.5, "mean_born_charges_e": {"Sb": 3.42, "Se": -2.56, "Te": -2.08}}, "notes_on_the_results": {"remarks": ["1 of the 6 melts showed Bragg peaks at first, and ended amorphous only when cooled again, faster.", "1 of the 6 melts ended with crystallites or stacked layers, and is left out."]}, "run_times": ["r²SCAN+rVV10 relaxation, perturbation theory with a field and Allen–Feldman sums in our DFT code, 5 runs (100 atoms): 2,788 to 3,035 s each on 16 vCPUs (AMD EPYC)."]}